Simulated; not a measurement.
{"fragment": "AlH2(dmap)", "formula": "AlC5H14NO", "abbreviations": {"dmap": "1-dimethylamino-2-propoxide, C5H12NO"}, "face": "NiAl(110)", "about": "Part of a network of reactions for the thermal atomic layer deposition of NiAl on itself. The slab was cut from the crystal at rev-vdW-DF2's lattice (a = 2.881 Å), and is 6.2 Å thick, with its lowest 50% of atoms held and Al and Ni outermost. In rev-vdW-DF2 it had the lowest surface energy of 8 endings of 5 low-index faces that aren't polar, each in its smallest cell, at chemical potentials midway between those of the film's equilibria with its two neighbouring solids. In rev-vdW-DF2's tests of this slab with Cl, CO and an adatom, a finer k-mesh than the energies' moved an energy of adsorption by up to 0.02 eV (1.2%), a wider cell (where the site was the same) by 0.01 eV (1.1%), and more held layers by 0.04 eV (2.9%), where the percentages are of those energies' mean size.", "method": "Plane-wave PAW DFT. rev-vdW-DF2 made the structures and vibrations, from starts that learned potentials proposed, and r²SCAN+rVV10, optB88-vdW and RPBE are single points on those structures. optB88-vdW is close kin to rev-vdW-DF2, so their agreement shows little, and RPBE has no dispersion, so it binds large fragments too weakly. A star marks what is adsorbed. Each fragment is alone in its cell on a clean face, where a film that grows is crowded and rough. Energies are electronic, with no zero-point energy unless they say so. The slab is Al32Ni32, with its lowest 32 atoms held, in a cell of 0.94 nm² by 25 Å, with a dipole correction. Its k-mesh is 2×2 shifted for structures and 3×3 for energies, which are extrapolated from a Gaussian smearing of 0.2 eV. Each energy had a search for lower electronic states. rev-vdW-DF2's also tested for a magnet, and the other methods have spin only where it found one. Free molecules and solids were relaxed in rev-vdW-DF2 too, in cells and meshes of their own, and each method has one cutoff for them and the slab. Atoms count as bonded within 1.22 times the sum of their covalent radii plus 0.1 Å, and hollows of different stacking aren't told apart. Wavenumbers are with the slab held still, so by the reduced mass the stretch of a bond to one of its atoms is too low, by up to about half where that atom is much the lighter.", "search": "The learned potential PET-MAD relaxed 112 starts, which were made by docking it at random sites. It then tried 96 changes to the lowest. Another learned potential relaxed 144 more starts. DFT relaxed 5 of the proposed structures.", "known_errors": ["Against 9 binding energies of H, O and small molecules on Ru, Rh and Ir, derived from measurements, the mean absolute error was 0.33 eV (29% of the mean size) in rev-vdW-DF2, 0.49 (43%) in r²SCAN+rVV10, 0.33 (29%) in optB88-vdW and 0.29 (25%) in RPBE. In rev-vdW-DF2, all of them were too strong. RPBE's error is mostly that of NH₃ and two alkanes, which it binds too weakly or not at all. In rev-vdW-DF2, 7 differences between them of over 0.2 eV (0.61 on average) were 25% off, and 100% had the right sign. So rev-vdW-DF2 missed our pass mark (0.2 eV and 25%, with differences under 50% off and 85% right in sign). Trends between faces are barely tested. No measured case had a halogen, a precursor or a large ligand, or was on Mo or a compound.", "In all 26 whole reactions that were checked against tabulated enthalpies (of metal halides, carbonyls and RuO₄), all four methods put the way from the gaseous precursor to the film too far uphill, by a mean 1.6 to 1.9 eV a molecule (47% to 57% of the mean size). Their spread doesn't show this error, and how it's shared among the steps is unknown.", "A random 75 early fragments were searched again, about three times as hard and from another seed. In rev-vdW-DF2 that found a state over 0.1 eV lower (3% of a mean formation energy) in 6 of them, by at most 0.8 eV. The larger ones among them had had about 50 to 65 starts on PET-MAD, where later ones have 112."], "first_starts_that_became_something_else_on_PET-MAD": {"AlH(dmap)* + H*": 43, "Al(dmap)* + 2 H*": 2}, "adsorption_energy_eV": {"reaction": "AlH2(dmap)(g) → AlH2(dmap)*", "rev-vdW-DF2": -2.17, "r²SCAN+rVV10": -2.51, "optB88-vdW": -2.17, "RPBE": -0.9, "range": "1.61 eV, 83% of their mean size (0.34 eV without RPBE)", "signs": "agree"}, "formation_energy_eV": {"reaction": "Al(solid) + 5 CH4(g) + H2O(g) + NH3(g) → AlH2(dmap)* + 5.5 H2(g)", "rev-vdW-DF2": 1.56, "r²SCAN+rVV10": 1.78, "optB88-vdW": 1.28, "RPBE": 4.19, "range": "2.91 eV, 132% of their mean size (0.50 eV without RPBE)", "signs": "agree"}, "desorption": {"about": "Whole, by detailed balance with an ideal gas, assuming that every collision sticks with no barrier, on 15 sites a nm². It may react sooner. The adsorbate's atoms vibrate harmonically on a rigid slab, with imaginary modes and those under 50 cm⁻¹ raised to that, which understates the entropy of what is loosely bound.", "°C": [200, 300, 400], "rev-vdW-DF2_zero_point_change_on_adsorbing_eV": 0.02, "free_energy_of_adsorption_at_10_Pa_eV": {"rev-vdW-DF2": [-0.77, -0.49, -0.21], "r²SCAN+rVV10": [-1.11, -0.82, -0.54], "optB88-vdW": [-0.77, -0.48, -0.21], "RPBE": [0.5, 0.79, 1.07]}, "log10_rate_constant_per_s": {"rev-vdW-DF2": [-4.3, -0.5, 2.2], "r²SCAN+rVV10": [-7.9, -3.4, -0.3], "optB88-vdW": [-4.3, -0.5, 2.2], "RPBE": [9.2, 10.7, 11.8], "range": [17.1, 14.1, 12.1], "range_without_RPBE": [3.6, 2.9, 2.5]}}, "in_rev-vdW-DF2": {"bonded": "Al to 2 Al and 2 Ni; O to 1 Al; H to 1 Ni", "bonds_to_the_slab_Å": {"Al1–Ni(s)": [2.4, 2.86], "Al1–Al(s)": [2.84, 3.12], "O8–Al(s)": [1.93], "H22–Ni(s)": [1.56]}, "own_bonds_Å": {"C2–C6": 1.52, "Al1–O8": 1.84, "C6–O8": 1.44, "C6–C9": 1.53, "Al1–N12": 2.17, "C9–N12": 1.49, "N12–C13": 1.48, "N12–C17": 1.48, "Al1–H21": 1.6, "Al1–H22": 1.88}, "bader_charge_e": -0.01, "bader_charges_e": {"Al1": 2.18, "C2": 0.01, "C6": 0.47, "O8": -1.43, "C9": 0.29, "N12": -1.08, "C13": 0.3, "C17": 0.28}, "work_function_eV": {"clean": 4.89, "with_it": 3.07}, "d_band_centre_of_the_bonded_atoms_when_clean_eV": -1.53, "largest_move_of_a_slab_atom_Å": 0.19, "wavenumbers_cm-1": "47 48 62 93 136 151 165 179 216 232 247 261 301 312 320 384 398 416 461 482 515 548 614 673 767 827 846 909 920 989 1009 1047 1068 1080 1112 1159 1175 1231 1255 1293 1323 1350 1357 1389 1412 1424 1428 1431 1440 1444 1451 1453 1590 1804 2888 2901 2908 2921 2925 2971 2986 2996 3001 3005 3024 3044", "poses_and_their_eV_above_it_on_the_structures_mesh": [["Al to 2 Al and 2 Ni; O to 1 Al; H to 1 Ni", 0.0], ["Al to 2 Al and 2 Ni; H to 1 Ni (×2)", 0.05], ["Al to 2 Al and 2 Ni; O to 1 Al; H to 1 Ni (×2)", 0.08], ["Al to 2 Al and 2 Ni; O to 1 Al; H to 1 Ni (×2)", 0.13]], "structure_Å": "Al1 0.00 0.00 2.12; C2 -3.61 0.97 3.58; H3 -3.58 -0.09 3.89; H4 -4.00 1.58 4.41; H5 -4.31 1.05 2.73; C6 -2.24 1.45 3.16; H7 -2.31 2.49 2.80; O8 -1.73 0.64 2.08; C9 -1.21 1.32 4.29; H10 -1.39 2.08 5.07; H11 -1.30 0.32 4.74; N12 0.17 1.43 3.75; C13 1.16 0.98 4.74; H14 1.14 1.63 5.63; H15 0.96 -0.06 5.02; H16 2.16 1.04 4.29; C17 0.46 2.83 3.36; H18 0.44 3.48 4.25; H19 -0.28 3.19 2.63; H20 1.45 2.88 2.89; H21 0.35 -1.23 3.08; H22 1.43 0.97 1.39; Al(s) -1.87 0.89 0.16; Al(s) 1.58 -1.57 -0.06; Ni(s) 0.78 0.80 -0.02; Ni(s) -0.90 -1.46 -0.17"}, "run_times": ["a search for a fragment's poses with the learned potential PET-MAD (86 atoms): 1,056 s on 16 vCPUs (AMD EPYC).", "relaxations with a learned potential, and not DFT (86 atoms): 35 s on one shared H100.", "rev-vdW-DF2 relaxation of a slab, 6 runs (64 to 86 atoms): 23 to 320 s each on 16 vCPUs (AMD EPYC, Intel Xeon).", "rev-vdW-DF2 single point on a slab, with a search for lower electronic states, 4 runs (64 to 86 atoms): 12 to 284 s each on 16 vCPUs (AMD EPYC).", "r²SCAN+rVV10 single point on a slab, with a search for lower electronic states, 2 runs (64 to 86 atoms): 68 to 167 s each on 16 vCPUs (AMD EPYC).", "optB88-vdW single point on a slab, with a search for lower electronic states, 2 runs (64 to 86 atoms): 25 to 57 s each on 16 vCPUs (AMD EPYC).", "RPBE single point on a slab, with a search for lower electronic states, 2 runs (64 to 86 atoms): 17 to 49 s each on 16 vCPUs (AMD EPYC).", "rev-vdW-DF2 force constants of an adsorbate by finite differences in the DFT code, 4 runs (86 atoms): 414 to 599 s each on 16 vCPUs (AMD EPYC)."]}